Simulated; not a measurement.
{"formula": "La5IrGe2", "space_group": "Pnma", "property": "electric field gradients and quadrupole couplings", "method": {"name": "r²SCAN", "program": "dft", "known_error": "These runs use the DFT code's usual PAW data, as the ground state did."}, "notes": ["The gradients are for atoms at rest. Vzz is the tensor's principal value of largest size. A coupling is the size of eQVzz/h, for the isotope's tabulated quadrupole moment Q (Stone, IAEA, INDC(NDS)-0833, 2021). A site's number counts its element's sites in the structure's order.", "Spin–orbit coupling is left out, which can move the gradients at and beside Ir. In our tests it moved some heavy elements' by next to nothing, and Bi's in Bi₂Se₃ by over half.", "The gradients are those of the magnetic state, whose order, uneven filling of the orbitals or slight distortion can give a site a gradient or an asymmetry that the structure's symmetry forbids. Where it makes a site's atoms differ, the largest is given. An NQR line leaves out the hyperfine field of that order, which would split it."], "caution": "Some of these results are doubtful; see the notes after them.", "values": {"sites": {"La1": {"Vzz_1e21_V_per_m2": 19.0, "asymmetry": 0.39, "isotope": "139La", "quadrupole_coupling_size_MHz": 94.7, "highest_NQR_line_MHz": 20.0}, "La2": {"Vzz_1e21_V_per_m2": 8.51, "asymmetry": 0.25, "isotope": "139La", "quadrupole_coupling_size_MHz": 42.4, "highest_NQR_line_MHz": 9.03}, "La3": {"Vzz_1e21_V_per_m2": 10.5, "asymmetry": 0.76, "isotope": "139La", "quadrupole_coupling_size_MHz": 52.1, "highest_NQR_line_MHz": 10.5}, "La4": {"Vzz_1e21_V_per_m2": 10.8, "asymmetry": 0.55, "isotope": "139La", "quadrupole_coupling_size_MHz": 53.7, "highest_NQR_line_MHz": 11.2}, "Ir": {"Vzz_1e21_V_per_m2": 36.0, "asymmetry": 0.75, "Vzz_axis": "along b", "isotope": "191Ir", "quadrupole_coupling_size_MHz": 710, "highest_NQR_line_MHz": 387}, "Ge": {"Vzz_1e21_V_per_m2": -3.53, "asymmetry": 0.91, "isotope": "73Ge", "quadrupole_coupling_size_MHz": 16.8, "highest_NQR_line_MHz": 2.59}}}, "structure": {"cell": {"a": 12.734, "b": 8.982, "c": 8.195}, "sites": [["La", "4c", 0.0004, 0.25, 0.0412], ["La", "4c", 0.215, 0.25, 0.3259], ["La", "4c", 0.293, 0.25, 0.846], ["La", "8d", 0.0706, 0.03, 0.6783], ["Ir", "4c", 0.4846, 0.25, 0.0664], ["Ge", "8d", 0.1716, 0.5056, 0.0542]], "relaxed_in": "r²SCAN", "starting_structure": "a guess, made by putting other elements into another crystal's structure, and relaxing or resizing it with learned potentials"}, "ground_state": {"method": "r²SCAN", "program": "dft", "energy_above_hull_meV_per_atom": 0, "magnetic_order": "ferromagnetic", "kind_of_order_is_decided_in_this_method": false}, "notes_on_the_results": {"notes": ["By Löwdin's projections in the DFT code, Ir's d orbitals hold 8.00 electrons, and dxy + dx²−y² − (dxz + dyz)/2 − dz² is +0.05, with z along the axis of Vzz. These counts move charge from anions to cations, so they compare only between sites with like neighbours, and to about 0.03 electron. A positive imbalance makes Vzz more positive, but uneven p orbitals, which aren't counted, often outweigh it.", "The gradient at Ir is less sure than the known error says.", "At La1, La2, La3, La4 and Ge, a coarser mesh of k-points may change the gradient by up to a quarter, or by 0.04 × 10²¹ V/m² where it is small.", "Where the asymmetry is near 1, Vzz's sign and axis say little.", "The remaining notes are on the crystal's structure and ground state.", "The magnetic order is undecided, since a rougher run with opposed spins, which are slight within the atomic spheres, ended near or below parallel spins and wasn't followed up. DFT often gives a metal weak moments that the real one lacks, so this one's may not be real."]}, "run_times": {"this_property": ["r²SCAN single point with electric field gradients (32 atoms, 120 k-points, spin-polarised): 11 min on 16 vCPUs (Intel Xeon).", "r²SCAN single point with electric field gradients on a coarser k-mesh as a check (32 atoms, 72 k-points, spin-polarised): 3.4 min on 16 vCPUs (Intel Xeon).", "r²SCAN single point (32 atoms, 96 k-points, spin-polarised): 2.2 min on 16 vCPUs (AMD EPYC).", "Together these used 4.5 vCPU-hours."]}}